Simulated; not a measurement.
{"formula": "BiCuW2O8", "space_group": "P-1", "property": "spin–orbit splittings at the band edges", "method": {"name": "r²SCAN with spin–orbit coupling", "program": "dft", "known_error": "In our tests on 11 semiconductors with no atom heavier than tellurium, r²SCAN's split-off energies were typically 5% under the measured ones (in Carrier and Wei, arXiv:cond-mat/0403409), while its gaps are usually too narrow, and its spin splittings have had only one test against measurement (Sakano et al., arXiv:1205.3005)."}, "notes": ["The bands, and so the gap, were made self-consistent with spin–orbit coupling, with no atom moved.", "The crystal has an inversion, which with time reversal keeps every level twofold, so no band's spins are split.", "Coordinates of k are in the reciprocal axes of the conventional cell.", "The remaining notes are on the crystal's structure and ground state.", "A measured crystal that otherwise matches it is reported with a distortion to a lower symmetry, which the calculated one lacks.", "r²SCAN binds monovalent Cu in oxides too weakly against divalent Cu and the metal, by about 0.1 eV for each Cu atom in our test against measurement. So it makes Cu₂O unstable against CuO and Cu, though the real one is stable.", "r²SCAN puts Cu's and Ag's filled d levels too high, so such a compound's gap is typically 0.8 to 1.5 eV too narrow, and can close.", "With spin–orbit coupling a gap in r²SCAN is usually too narrow, so it needn't be nearer the real one than the gap without."], "values": {"r²SCAN_gap_without_the_coupling_eV": 1.35, "r²SCAN_gap_with_the_coupling_eV": 0.94, "valence_top_at": "zone-boundary point k = (0.5, −0.5, 0)", "conduction_bottom_at": "zone-boundary point k = (0.5, −0.5, 0)", "valence_spin_splitting_meV": 0, "valence_spin_splitting_coefficient_α_eV_Å": 0, "conduction_spin_splitting_meV": 0, "conduction_spin_splitting_coefficient_α_eV_Å": 0}, "measured": ["Measured: smallest direct gap 1.95 eV (triclinic, powder, UV-vis absorption).", "Measured: smallest direct gap 1.97 eV (triclinic, powder, steady-state photoluminescence)."], "structure": {"cell": {"a": 5.01, "b": 6.052, "c": 6.161, "alpha": 109.45, "beta": 92.08, "gamma": 112.49}, "sites": [["Bi", "1a", 0, 0, 0], ["Cu", "1f", 0.5, 0, 0.5], ["W", "2i", 0.2443, 0.4767, 0.6667], ["O", "2i", 0.003, 0.254, 0.7759], ["O", "2i", 0.032, 0.6899, 0.6623], ["O", "2i", 0.4608, 0.2968, 0.5227], ["O", "2i", 0.4965, 0.7255, 0.9244]], "relaxed_in": "r²SCAN", "starting_structure": "a measured one from the Crystallography Open Database"}, "ground_state": {"method": "r²SCAN", "program": "dft", "energy_above_hull_meV_per_atom": 28, "magnetic_order": "none"}, "notes_on_the_results": {"notes": ["Without the coupling, neither edge is a threefold level that lies clear of the other bands, so no split-off energy is given.", "The remaining notes are on the crystal's structure and ground state.", "The crystal's relaxation began in space group P1 with 12 atoms in the primitive cell, and ended within 0.03 Å of the higher symmetry of space group P-1."]}, "run_times": {"this_property": ["r²SCAN+SOC single point with band energies (12 atoms, 64 k-points, with a search for the band edges over many further k-points): 20 s on 16 vCPUs (AMD EPYC)."]}}